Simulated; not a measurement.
{"formula": "RbTbTe2", "space_group": "R-3m", "property": "refractive index and optical absorption", "method": {"name": "r²SCAN+rVV10 by independent particles, moved to HSE06's gap, without excitons, local fields, phonons or spin–orbit coupling", "program": "our DFT code", "known_error": "We have no test with 4f electrons held in the core, and in our tests on 54 other crystals with direct gaps over 1.2 eV, it missed the refractive index measured below the gap by 3% on average."}, "notes": ["The 4f electrons of Tb are held in the core, so every transition from or to them is missing, and the real crystal can absorb light below these onsets.", "The onsets share the error of HSE06's gap. In our tests on six semiconductors with 4f electrons in the core, HSE06's gap was narrower than the measured one, mostly an edge of absorption, by 0.35 eV on average and by up to 0.6.", "Coordinates of k are in the reciprocal axes of the conventional cell.", "The remaining notes are on the crystal's structure and ground state.", "Tb is calculated as trivalent, with its 4f electrons held in the core, so their moment and levels are left out. Its PAW file is pslibrary's, regenerated with an added f projector that was set by agreement with VASP.", "The gap in r²SCAN+rVV10 is typically 20 to 30% too narrow, by our tests.", "With spin–orbit coupling a gap in r²SCAN+rVV10 is usually too narrow, so it needn't be nearer the real one than the gap without.", "The ground state's values with spin–orbit coupling are our DFT code's without it, plus the changes that VASP finds in r²SCAN, since our DFT code can't add it with our PAW files that hold 4f electrons in the core."], "caution": "Some of these results are doubtful; see the notes after them.", "values": {"refractive_index_at_long_wavelengths": 2.47, "electronic_permittivity": 6.09, "refractive_index_at_589_nm": 2.75, "refractive_index_at_589_nm_by_polarisation": {"across c": 2.84, "along c": 2.56}, "birefringence_at_long_wavelengths": 0.154, "birefringence_at_589_nm": 0.274, "abbe_number": null, "onset_of_direct_absorption_at_1_per_μm_eV": 2.91, "onset_above_band_gap_eV": 0.99, "onset_of_direct_absorption_at_10_per_μm_eV": 2.96, "direct_absorption_at_589_nm_per_μm": 0, "efficiency_of_an_ideal_solar_cell_0.5_μm_thick_by_direct_absorption_percent": 3.4}, "structure": {"cell": {"a": 4.493, "c": 25.31}, "sites": [["Rb", "3a", 0, 0, 0], ["Tb", "3b", 0, 0, 0.5], ["Te", "6c", 0, 0, 0.2342]], "relaxed_in": "r²SCAN+rVV10", "starting_structure": "a calculated one, made by putting other elements into a structure from the Materials Project or the Crystallography Open Database and relaxing it with the learned potential PET-OMat"}, "ground_state": {"method": "r²SCAN+rVV10", "program": "our DFT code", "energy_above_hull_meV_per_atom": 0, "magnetic_order_without_4f_moments": "none"}, "notes_on_the_results": {"notes": ["Every transition is moved up by 0.45 eV, which makes the least direct gap 2.91 eV, as in HSE06. The band gap in HSE06 is 1.93 eV, and without phonons nothing is absorbed between the two.", "The transition across r²SCAN+rVV10's least direct gap, at the zone-boundary point k = (0, 0.5, 1), is allowed: its Kane energy 2|p|²/m is 2.40 eV, as a mean over polarisations (3.6 across c and 0.00 along c). Another strong transition lies only 0.14 eV higher, and isn't counted.", "The polarisations' onsets lie close together: their spread, from where one reaches 1 per μm to where all do, is 0.02 eV.", "Up to 10 eV, the mean ε₂, smoothed by 0.1 eV, has peaks of 11 at 3.3 eV, 8.9 at 5.4 eV and 8.6 at 6.5 eV.", "The mean index rises by 0.3350 from 656 to 486 nm, for an Abbe number of 5.2, which doesn't count, since with phonons the crystal would absorb some of that light across its indirect gap.", "Sunlight (AM1.5G) offers 16.3 mA/cm² above the band gap of 1.93 eV, of which a film 500 nm thick on a mirror, with no reflection at its front, absorbs 2.4 by direct transitions. With only the radiative loss of a perfect absorber with that gap, a film's efficiency would be 3.4%. With so indirect a gap a real film also absorbs with a phonon's help, as silicon does, and could be far more efficient.", "Spin–orbit coupling, which is left out, narrows the least direct gap by an estimated 0.32 eV, and may move the onsets by as much. A solar cell's efficiency could be far from this one.", "The remaining notes are on the crystal's structure and ground state.", "The ground state's band edges weren't searched for again with spin–orbit coupling, so its gap with that may be too wide."]}, "run_times": {"this_property": ["Our DFT code, HSE06 single point with band energies (4 atoms, 64 k-points, bands at 2 k-points): 28 s on 16 vCPUs (Intel Xeon).", "Our DFT code, r²SCAN+rVV10 single point with independent-particle optics (4 atoms, 196 k-points, 57 bands, k·p interpolation between the k-points): 27 s on 4 vCPUs (Intel Xeon).", "Our DFT code, r²SCAN+rVV10 single point with independent-particle optics (4 atoms, 196 k-points, 1 k-point for the optics, 15 empty bands): 16 s on 4 vCPUs (Intel Xeon).", "Together these used 10 vCPU-minutes."]}}